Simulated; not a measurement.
{"formula": "Cu3SbSe4", "space_group": "I-42m", "property": "the elastic constants, and the bulk, shear and Young's moduli", "method": {"name": "small strains, starting from the crystal as relaxed in revPBE", "program": "our DFT code", "run_in": "revPBE", "as_run": ["Our DFT code strained the relaxed crystal, in revPBE."], "in_general": "The cell is strained slightly along each independent direction, its atoms are relaxed, and the elastic constants are read from the stresses, in the ground state's own method and magnetic order. The moduli are Hill's means for a dense polycrystal at 0 K. They say how a perfect crystal gives at first, and nothing of when it yields or breaks. Our DFT code, VASP or ABINIT gives the forces and stresses, and our own scripts fit the constants to them. Outside our DFT code they also relax the atoms, and they correct VASP's stress for its cutoff."}, "notes": ["Our DFT code strained the relaxed crystal, in revPBE."], "values": {"bulk_modulus_in_GPa": 53, "shear_modulus_in_GPa": 20, "Young's_modulus_in_GPa": 53}, "structure": {"cell": {"a": 5.782, "c": 11.509}, "sites": [["Cu", "2a", 0, 0, 0], ["Cu", "4d", 0, 0.5, 0.25], ["Sb", "2b", 0, 0, 0.5], ["Se", "8i", 0.233, 0.233, 0.134]], "relaxed_in": "revPBE", "starting_structure": "a measured one from the Crystallography Open Database"}, "notes_on_the_results": {"notes": ["Elastic constants in GPa (atoms relaxed under strains of about 2%, x along a and y in the plane of a and b): C₁₁ = 70.5, C₁₂ = 44.0, C₁₃ = 43.8, C₃₃ = 68.9, C₄₄ = 26.8, C₆₆ = 25.1.", "A polycrystal, by Hill's mean: bulk modulus 52.5 GPa, shear modulus 19.8 GPa, Young's modulus 52.8 GPa, Poisson's ratio 0.33."]}, "run_times": {"this_calculation": ["Our DFT code, revPBE relaxation in a fixed cell for the elastic constants, 4 runs (8 atoms, 12×12×12 k-mesh): from 81 s to 6.2 min (both of those: 6 steps) on 16 vCPUs, summing to 14 min."]}}